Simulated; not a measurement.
{"formula": "MnSnSb2O8", "space_group": "Cmmm", "property": "magnetic ground state among collinear orders", "method": {"name": "r²SCAN+U (U = 1.7 eV on Mn)", "program": "dft", "known_error": "On oxides and halides with a U in our tests, it told rightly whether a magnet has a net moment or is an antiferromagnet in 158 of 184, missed measured ordered moments by 0.3 μB on average, and gave an order to 10 of 11 that really have none. Its competing phases and elements may have used one too. Put on one zero, their energies agreed within 0.13 meV per atom in nine of ten, but about one magnetic run in fifty ended in another state."}, "notes": ["The moments are spins alone, and a site's is that within a sphere whose radius is about 0.4 of its atom's shortest bond.", "The values with spin–orbit coupling rest on a further run, with no atom moved and the spins started along c. All the others leave it out."], "caution": "Some of these results are doubtful; see the notes after them.", "values": {"magnetic_order": "antiferromagnetic", "kind_of_order_is_decided_in_this_method": true, "net_moment_μB_per_formula_unit": 0.0, "site_moments_μB": {"Mn": [4.18, -4.18]}, "with_spin_orbit": {"sizes_of_spin_moments_μB": {"Mn": 4.18}}, "without_it_on_the_same_k_points": {"sizes_of_spin_moments_μB": {"Mn": 4.18}}, "list_of_orders": [{"order": "the ground state's order (spins opposed in half of the Mn–Mn pairs at 4.76 Å and all at 6.32 Å)", "energy_meV_per_magnetic_atom": -6.4}, {"order": "spins opposed in half of the Mn–Mn pairs at 4.76 Å and none at 6.32 Å", "energy_meV_per_magnetic_atom": -6.2}, {"order": "spins opposed in all of the Mn–Mn pairs at 4.76 Å and all at 6.32 Å", "energy_meV_per_magnetic_atom": -4.1}, {"order": "spins opposed in all of the Mn–Mn pairs at 4.76 Å and none at 6.32 Å", "energy_meV_per_magnetic_atom": -2.7}, {"order": "parallel spins", "energy_meV_per_magnetic_atom": 0}]}, "structure": {"cell": {"a": 6.579, "b": 6.868, "c": 6.32}, "sites": [["Mn", "2a", 0, 0, 0], ["Sn", "2d", 0, 0, 0.5], ["Sb", "4l", 0, 0.5, 0.2468], ["O", "4i", 0, 0.3157, 0], ["O", "4j", 0, 0.3108, 0.5], ["O", "8o", 0.2038, 0, 0.2591]], "relaxed_in": "r²SCAN+U (U = 1.7 eV on Mn)", "starting_structure": "a calculated one from the Alexandria database"}, "ground_state": {"method": "r²SCAN+U", "program": "dft", "energy_above_hull_meV_per_atom": 26}, "notes_on_the_results": {"notes": ["By their coarse meshes of k-points, the list's energies can be several meV off.", "Spins are opposed in half of the Mn–Mn pairs at 4.76 Å and in all at 6.32 Å. The spins form alternating (111) layers, 3.8 Å apart.", "This is the lowest state found from six collinear starts. The list's distances and energies, per Mn, are from rougher runs with fewer k-points, on the structure relaxed from parallel spins. With the full k-points, and relaxed only where that promised a gain, this state lies 7.1 meV per Mn below parallel spins. Relaxing this order promised next to no gain, so its structure is the one to which the parallel start relaxed. The list leaves out further states, from −1.4 up.", "The electrons with a U may settle in several states, and this is the lowest that a search found in this cell.", "The crystal comes out as a metal with its U, which suits insulators: a U favours moments, and an order of charges or orbitals that would open a gap can be missed."]}}